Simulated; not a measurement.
{"material": "monolayer MoSi₂N₄ on HfTe₂", "family": "contacts to monolayer semiconductors", "design": {"channel": "MoSi2N4", "contact": "HfTe2", "face": null}, "system": "monolayer MoSi₂N₄ on HfTe₂", "channel": "MoSi₂N₄", "contact": "HfTe₂", "contact_structure": "1T", "contact_face": "(0001)", "method": "One unstrained sheet on a slab of the contact, relaxed in r²SCAN+rVV10 by our DFT code, with 0.1 eV of Gaussian smearing, from a structure that the learned potential PET-MAD had chosen and relaxed. The free sheet's HSE06 band edges, with spin–orbit shifts from r²SCAN in VASP, are placed by the electrostatic potential at the sheet's innermost atoms. The values are the cells' weighted mean.", "check_against_measurements": {"summary": "Against published spectra of 18 monolayers on clean conductors (such as those of Bruix et al.), hole barriers were 0.20 eV off (root mean square, and 0.64 at worst), and the change from one channel to another 0.13 eV off, while three monolayer transistors' electron barriers (Xing et al. and Liu et al.) were 0.16 to 0.63 eV under the calculated ones. The change from one contact to another is much less sure: in those spectra it was 0.23 eV off, no better than predicting no change (0.20), and in devices, mostly of thicker flakes that were calculated as one sheet, it was 0.34 eV off against 0.42, a gain that rests on one laboratory's series, with only 5 of 14 large calculated changes measured at half their size or more. One more measured contact gave no result, as its relaxation didn't settle. A later comparison, with one spectrum each of MoSSe, WSSe, PtTe₂, phosphorene, arsenene and PbI₂ (such as that of Sakano et al.), was worse: their hole barriers were 0.38 eV off (0.73 for phosphorene), and a change of channel 0.41 eV, against 0.73 for predicting none. Beyond those, only the dichalcogenides of Mo and W, PtSe₂, InSe and GaSe were compared. The other properties, the metallic compounds and most of the other contacts weren't.", "properties": {"electron barrier": {"bar": "missed, with an error of 0.23 eV in a change of contact in spectra, against 0.20 for predicting no change, though it met the bar in devices and, over all the spectra, for a change of channel", "least_change_taken_as_resolved": "0.45 eV"}, "hole barrier": {"bar": "missed, with an error of 0.23 eV in a change of contact in spectra, against 0.20 for predicting no change, though it met the bar in devices and, over all the spectra, for a change of channel", "least_change_taken_as_resolved": "0.45 eV"}}, "failed": {"a barrier's change between two contacts, against spectra": "an error in a change of 0.23 eV, against a bar of 0.40 and 0.20 for predicting no change, though it beat that against devices"}}, "limits": "This is an ideal, clean and static contact to an undoped sheet, unlike a metal that is evaporated straight onto one. The free sheet's edges are moved rigidly, which leaves out the contact's screening of the gap and the mixing of their states. Barriers read from transistors can be far lower. Only pure Fe, Co and Ni have spin, and no charge density wave is looked for. The sheet can shift one thin slab's work function by up to about 0.3 eV.", "definitions": "The electron barrier is the sheet's conduction edge less the Fermi level, and the hole barrier the Fermi level less its valence edge. The spacing is between the two facing planes of atoms. The work of separation parts the two without letting either relax.", "free_sheet": {"structure": "MoSi₂N₄ type (α₁)", "lattice_A": [2.889, 2.889], "ionisation_energy_eV": 5.873, "electron_affinity_eV": 3.496}, "values": {"electron_barrier_eV": 1.22, "hole_barrier_eV": 1.157, "work_function_of_slab_underside_eV": 4.846, "vacuum_level_change_on_adding_sheet_eV": -0.135, "rigid_work_of_separation_J_per_m2": 0.271, "spacing_between_outer_planes_A": 3.531}, "cells": [{"contact_thickness": "2 layers", "contact_strains": [-0.0096, -0.0096], "area_A2": 93.98, "weight": 1, "values": {"electron_barrier_eV": 1.22, "hole_barrier_eV": 1.157, "work_function_of_slab_underside_eV": 4.846, "vacuum_level_change_on_adding_sheet_eV": -0.135, "rigid_work_of_separation_J_per_m2": 0.271, "spacing_between_outer_planes_A": 3.531}, "largest_force_eV_per_A": 0.011, "structure_from_learned_potential": {"cell_A": [[-2.889, 10.009, 0.0], [-7.223, -7.507, 0.0], [0.0, 0.0, 35.042]], "symbols": ["Mo", "N", "Si", "N", "N", "Si", "N", "Mo", "N", "Si", "N", "N", "Si", "N", "Mo", "N", "Si", "N", "N", "Si", "N", "Mo", "N", "Si", "N", "N", "Si", "N", "Mo", "N", "Si", "N", "N", "Si", "N", "Mo", "N", "Si", "N", "N", "Si", "N", "Mo", "N", "Si", "N", "N", "Si", "N", "Mo", "N", "Si", "N", "N", "Si", "N", "Mo", "N", "Si", "N", "N", "Si", "N", "Mo", "N", "Si", "N", "N", "Si", "N", "Mo", "N", "Si", "N", "N", "Si", "N", "Mo", "N", "Si", "N", "N", "Si", "N", "Mo", "N", "Si", "N", "N", "Si", "N", "Te", "Te", "Te", "Te", "Te", "Te", "Te", "Hf", "Hf", "Hf", "Hf", "Hf", "Hf", "Hf", "Te", "Te", "Te", "Te", "Te", "Te", "Te", "Te", "Te", "Te", "Te", "Te", "Te", "Te", "Hf", "Hf", "Hf", "Hf", "Hf", "Hf", "Hf", "Te", "Te", "Te", "Te", "Te", "Te", "Te"], "positions_A": [[-8.138, 3.151, 24.537], [-8.14, 4.82, 25.801], [-8.14, 4.819, 27.535], [-6.694, 3.986, 28.04], [-8.139, 4.821, 23.282], [-8.136, 4.823, 21.545], [-6.692, 3.992, 21.047], [-9.583, 5.654, 24.54], [-9.585, 7.324, 25.801], [-9.584, 7.322, 27.536], [-8.139, 6.488, 28.042], [-9.584, 7.325, 23.282], [-9.581, 7.325, 21.548], [-8.134, 6.494, 21.062], [-11.028, 8.158, 24.538], [-11.029, 9.826, 25.798], [-11.028, 9.824, 27.533], [-9.584, 8.991, 28.04], [-11.029, 9.827, 23.273], [-11.026, 9.827, 21.533], [-9.578, 8.992, 21.047], [-6.694, 5.653, 24.543], [-6.695, 7.323, 25.804], [-6.694, 7.322, 27.538], [-5.249, 6.488, 28.041], [-6.694, 7.324, 23.291], [-6.691, 7.324, 21.56], [-5.251, 6.491, 21.06], [-8.139, 8.157, 24.543], [-8.14, 9.826, 25.801], [-8.139, 9.824, 27.535], [-6.694, 8.991, 28.042], [-8.139, 9.826, 23.282], [-8.135, 9.826, 21.546], [-6.69, 8.989, 21.06], [-9.584, 10.659, 24.537], [-9.584, 12.327, 25.798], [-9.584, 12.326, 27.533], [-8.139, 11.493, 28.039], [-9.584, 12.327, 23.273], [-9.581, 12.328, 21.534], [-8.134, 11.493, 21.043], [-5.248, 8.157, 24.543], [-5.249, 9.826, 25.801], [-5.25, 9.824, 27.535], [-3.804, 8.99, 28.039], [-5.248, 9.827, 23.281], [-5.246, 9.827, 21.546], [-3.805, 8.991, 21.045], [-6.693, 10.659, 24.54], [-6.694, 12.327, 25.8], [-6.694, 12.326, 27.534], [-5.25, 11.493, 28.04], [-6.694, 12.328, 23.277], [-6.691, 12.328, 21.54], [-5.246, 11.493, 21.043], [-8.139, 13.16, 24.538], [-8.139, 14.828, 25.801], [-8.139, 14.828, 27.535], [-6.694, 13.995, 28.04], [-8.139, 14.829, 23.282], [-8.137, 14.831, 21.546], [-6.694, 13.997, 21.043], [-2.359, 8.157, 24.536], [-2.36, 9.825, 25.798], [-2.361, 9.824, 27.533], [-0.916, 8.99, 28.038], [-2.359, 9.826, 23.273], [-2.357, 9.827, 21.532], [-0.913, 8.993, 21.034], [-3.803, 10.659, 24.538], [-3.805, 12.328, 25.8], [-3.805, 12.326, 27.534], [-2.361, 11.492, 28.039], [-3.804, 12.329, 23.277], [-3.802, 12.33, 21.54], [-2.357, 11.498, 21.043], [-5.249, 13.161, 24.538], [-5.25, 14.83, 25.8], [-5.25, 14.828, 27.534], [-3.805, 13.994, 28.04], [-5.25, 14.831, 23.277], [-5.248, 14.831, 21.54], [-3.801, 13.999, 21.044], [-6.693, 15.663, 24.54], [-6.694, 17.332, 25.8], [-6.694, 17.33, 27.535], [-5.249, 16.497, 28.039], [-6.694, 17.333, 23.28], [-6.692, 17.333, 21.543], [-5.25, 16.498, 21.042], [-0.012, -0.011, 17.517], [-2.289, 3.206, 17.528], [-3.944, -0.362, 17.52], [-5.595, -3.951, 17.518], [-4.55, 6.424, 17.52], [-6.213, 2.843, 17.516], [-7.865, -0.721, 17.516], [-2.079, 0.937, 15.762], [-4.35, 4.15, 15.762], [-6.002, 0.575, 15.752], [-7.655, -2.997, 15.762], [-3.731, -2.64, 15.768], [-8.27, 3.794, 15.751], [-2.701, 7.729, 15.75], [-1.88, -1.32, 13.988], [-4.142, 1.897, 13.986], [-5.794, -1.685, 13.989], [-7.45, -5.253, 13.986], [-6.41, 5.116, 13.989], [-8.065, 1.537, 13.978], [-2.493, 5.466, 13.985], [0.0, 0.0, 10.534], [-2.27, 3.217, 10.534], [-3.921, -0.358, 10.534], [-5.572, -3.932, 10.534], [-4.54, 6.434, 10.534], [-6.191, 2.86, 10.534], [-7.842, -0.715, 10.534], [-2.064, 0.953, 8.77], [-4.334, 4.17, 8.77], [-5.985, 0.596, 8.77], [-7.636, -2.979, 8.77], [-3.715, -2.621, 8.77], [-8.255, 3.813, 8.77], [-2.683, 7.745, 8.77], [-1.857, -1.311, 7.0], [-4.128, 1.906, 7.0], [-5.779, -1.668, 7.0], [-7.43, -5.243, 7.0], [-6.398, 5.124, 7.0], [-8.049, 1.549, 7.0], [-2.476, 5.481, 7.0]]}, "structure_after_dft": {"cell_A": [[-2.889, 10.009, 0.0], [-7.223, -7.507, 0.0], [0.0, 0.0, 35.042]], "symbols": ["Mo", "N", "Si", "N", "N", "Si", "N", "Mo", "N", "Si", "N", "N", "Si", "N", "Mo", "N", "Si", "N", "N", "Si", "N", "Mo", "N", "Si", "N", "N", "Si", "N", "Mo", "N", "Si", "N", "N", "Si", "N", "Mo", "N", "Si", "N", "N", "Si", "N", "Mo", "N", "Si", "N", "N", "Si", "N", "Mo", "N", "Si", "N", "N", "Si", "N", "Mo", "N", "Si", "N", "N", "Si", "N", "Mo", "N", "Si", "N", "N", "Si", "N", "Mo", "N", "Si", "N", "N", "Si", "N", "Mo", "N", "Si", "N", "N", "Si", "N", "Mo", "N", "Si", "N", "N", "Si", "N", "Te", "Te", "Te", "Te", "Te", "Te", "Te", "Hf", "Hf", "Hf", "Hf", "Hf", "Hf", "Hf", "Te", "Te", "Te", "Te", "Te", "Te", "Te", "Te", "Te", "Te", "Te", "Te", "Te", "Te", "Hf", "Hf", "Hf", "Hf", "Hf", "Hf", "Hf", "Te", "Te", "Te", "Te", "Te", "Te", "Te"], "positions_A": [[-8.143, 3.146, 24.512], [-8.144, 4.814, 25.759], [-8.143, 4.815, 27.494], [-6.699, 3.981, 27.989], [-8.143, 4.815, 23.27], [-8.143, 4.816, 21.537], [-6.7, 3.983, 21.04], [-9.588, 5.649, 24.514], [-9.589, 7.318, 25.759], [-9.588, 7.317, 27.494], [-8.144, 6.483, 27.99], [-9.588, 7.318, 23.271], [-9.588, 7.318, 21.538], [-8.142, 6.485, 21.052], [-11.033, 8.152, 24.512], [-11.033, 9.82, 25.757], [-11.032, 9.82, 27.492], [-9.588, 8.986, 27.989], [-11.033, 9.82, 23.265], [-11.033, 9.82, 21.529], [-9.585, 8.985, 21.041], [-6.699, 5.648, 24.516], [-6.698, 7.317, 25.761], [-6.699, 7.317, 27.495], [-5.254, 6.483, 27.99], [-6.699, 7.317, 23.276], [-6.699, 7.317, 21.544], [-5.257, 6.483, 21.049], [-8.144, 8.152, 24.516], [-8.144, 9.82, 25.759], [-8.143, 9.82, 27.493], [-6.699, 8.986, 27.99], [-8.143, 9.82, 23.27], [-8.142, 9.819, 21.536], [-6.698, 8.983, 21.05], [-9.588, 10.654, 24.512], [-9.588, 12.321, 25.757], [-9.588, 12.322, 27.492], [-8.143, 11.488, 27.989], [-9.588, 12.321, 23.265], [-9.588, 12.322, 21.529], [-8.142, 11.486, 21.036], [-5.253, 8.152, 24.515], [-5.253, 9.82, 25.759], [-5.254, 9.82, 27.493], [-3.809, 8.985, 27.989], [-5.253, 9.82, 23.27], [-5.253, 9.819, 21.536], [-3.811, 8.984, 21.038], [-6.698, 10.654, 24.513], [-6.698, 12.322, 25.757], [-6.699, 12.322, 27.492], [-5.254, 11.488, 27.989], [-6.698, 12.321, 23.266], [-6.698, 12.321, 21.531], [-5.253, 11.486, 21.036], [-8.143, 13.155, 24.512], [-8.143, 14.823, 25.759], [-8.143, 14.824, 27.493], [-6.698, 13.99, 27.989], [-8.144, 14.823, 23.27], [-8.144, 14.824, 21.536], [-6.7, 13.99, 21.036], [-2.364, 8.152, 24.511], [-2.364, 9.819, 25.757], [-2.365, 9.819, 27.492], [-0.92, 8.985, 27.988], [-2.364, 9.82, 23.264], [-2.365, 9.82, 21.528], [-0.92, 8.986, 21.03], [-3.809, 10.654, 24.512], [-3.81, 12.322, 25.758], [-3.81, 12.322, 27.492], [-2.365, 11.487, 27.989], [-3.809, 12.322, 23.266], [-3.809, 12.322, 21.531], [-2.364, 11.49, 21.036], [-5.254, 13.156, 24.512], [-5.254, 14.824, 25.757], [-5.254, 14.824, 27.492], [-3.81, 13.99, 27.989], [-5.254, 14.824, 23.266], [-5.255, 14.824, 21.531], [-3.808, 13.992, 21.037], [-6.699, 15.658, 24.513], [-6.698, 17.326, 25.758], [-6.698, 17.326, 27.493], [-5.254, 16.492, 27.988], [-6.699, 17.326, 23.269], [-6.699, 17.326, 21.534], [-5.256, 16.492, 21.035], [-0.0, -0.003, 17.508], [-2.274, 3.214, 17.512], [-3.926, -0.354, 17.507], [-5.579, -3.94, 17.506], [-4.537, 6.432, 17.507], [-6.196, 2.853, 17.509], [-7.85, -0.714, 17.508], [-2.065, 0.952, 15.745], [-4.338, 4.166, 15.745], [-5.99, 0.592, 15.742], [-7.642, -2.98, 15.746], [-3.718, -2.624, 15.75], [-8.258, 3.808, 15.741], [-2.686, 7.744, 15.739], [-1.864, -1.313, 13.984], [-4.13, 1.904, 13.983], [-5.781, -1.673, 13.986], [-7.434, -5.244, 13.983], [-6.4, 5.123, 13.986], [-8.052, 1.546, 13.979], [-2.48, 5.477, 13.982], [0.0, 0.0, 10.693], [-2.27, 3.217, 10.693], [-3.921, -0.358, 10.693], [-5.572, -3.932, 10.693], [-4.54, 6.434, 10.693], [-6.191, 2.86, 10.693], [-7.842, -0.715, 10.693], [-2.064, 0.953, 8.933], [-4.334, 4.17, 8.933], [-5.985, 0.596, 8.933], [-7.636, -2.979, 8.933], [-3.715, -2.621, 8.933], [-8.255, 3.813, 8.933], [-2.683, 7.745, 8.933], [-1.857, -1.311, 7.167], [-4.128, 1.906, 7.167], [-5.779, -1.668, 7.167], [-7.43, -5.243, 7.167], [-6.398, 5.124, 7.167], [-8.049, 1.549, 7.167], [-2.476, 5.481, 7.167]]}}], "run_times": ["starting structure from the learned potential PET-MAD (133 atoms): 78 s on 16 vCPUs (AMD EPYC).", "r²SCAN+rVV10 relaxation in our DFT code (133 atoms): 543 s on 60 vCPUs (AMD EPYC).", "r²SCAN+rVV10 single point in our DFT code (133 atoms): 236 s on 60 vCPUs (AMD EPYC).", "r²SCAN+rVV10 single points on the whole and its two parts in our DFT code (133 atoms): 142 s on 60 vCPUs (AMD EPYC)."]}